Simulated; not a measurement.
{"formula": "PtSe2", "space_group": "P-3m1", "property": "the electronic and static permittivities, Born charges and optical vibrations at Γ", "method": {"name": "the dielectric response, starting from the crystal as relaxed in PBE0", "program": "our DFT code", "run_in": "PBE0", "by_quantity": ["birefringence: PBE0, of the electrons alone, at long wavelengths; in size", "refractive index: PBE0, of the electrons alone, at long wavelengths"], "in_general": "Perturbation theory gives the electronic permittivity and, except in most magnets, the Born charges. Where it can't take the ground state's functional, another stands in. Harmonic vibrations give the ions' part. Against measurements, r²SCAN's electronic permittivity was typically 5% off (HSE06's 2%), at worst 31% high or 66% low, and the top frequency 3%. Across 120 crystals, r²SCAN's static permittivity was typically 4% off below 20, and 21% above. Our DFT code gives the electrons' response and force constants. A repeat uses VASP. Our own scripts take slopes where runs give only forces or Berry phases, impose symmetry and sum rules, find the modes, and apply Gonze and Lee's formulas.", "caveats": ["Our DFT code calculated the response to a field and the vibrations at Γ by perturbation theory in PBE0, for the relaxed crystal. The field's k-mesh was a little too coarse. So the response is corrected by two thirds of the change that r²SCAN shows from that mesh to a converged one, since HSE06's electronic permittivity changed by about that share in our tests."]}, "caution": "Some of these results are doubtful; see the notes after them.", "structure": {"cell": {"a": 3.694, "c": 6.632}, "sites": [["Pt", "1a", 0, 0, 0], ["Se", "2d", "1/3", "2/3", 0.1964]], "relaxed_in": "PBE0", "starting_structure": "a measured one from the Crystallography Open Database"}, "values": {"electronic_permittivity": 10.18, "static_permittivity": 10.8, "refractive_index": 3.191, "birefringence": 1.675, "lowest_optical_vibration_at_Γ_in_cm⁻¹": 191, "highest_vibration_at_Γ_without_the_longitudinal_shift_in_cm⁻¹": 244, "highest_vibration_at_Γ_with_the_longitudinal_shift_in_cm⁻¹": 244}, "notes_on_the_results": {"notes": ["Our DFT code calculated the response to a field and the vibrations at Γ by perturbation theory in PBE0, for the relaxed crystal. The field's k-mesh was a little too coarse. So the response is corrected by two thirds of the change that r²SCAN shows from that mesh to a converged one, since HSE06's electronic permittivity changed by about that share in our tests. Uncorrected, its mean is 10.08.", "Electronic permittivity ε∞, with the ions held: 13.32 in the plane of a and b and 3.90 along c, with a mean of 10.18. Well below the gap and above the vibrations, the mean gives a refractive index of 3.191, and the birefringence is 1.675, with the lower index for a field along c.", "Born charges in e, as means over directions: Pt +1.71 (principal values −0.12, +2.63 and +2.63), Se −0.86 (principal values −1.31, −1.31 and +0.06).", "Static permittivity, with the ions free and the cell held: 14.2 in the plane of a and b and 3.90 along c, with a mean of 10.8. Of the 0.61 that the ions add to the mean, 0.61 comes from the vibration at 233 cm⁻¹ (kinetic energy 55% Se and 45% Pt). The polar vibrations' mean frequency, weighted by what each adds and taken over inverse squares, is 233 cm⁻¹.", "Optical vibrations at Γ, without the longitudinal shift, in cm⁻¹: 191 (×2), 212, 233* (×2), 244*. Those marked * are infrared-active. The lowest one's kinetic energy is 100% Se, and the highest one's 55% Se and 45% Pt. With the field that a long polar wave brings, the highest frequency in any direction is 244 cm⁻¹."], "on_the_method": {"caveats": ["Its layers, chains or molecules are all but unbound in this functional, so its volume probably depends on where the relaxation stopped."]}}, "run_times": {"this_calculation": ["Our DFT code, PBE0 DFPT Γ-point phonons with their ground state (3 atoms, 375 k-points): 2.4 min on 32 vCPUs (Intel Xeon).", "Our DFT code, PBE0 single point (3 atoms, 144 k-points): 25 s on 16 vCPUs (Intel Xeon).", "Our DFT code, PBE0 DFPT permittivity and Born charges with their ground state (3 atoms, 144 k-points): 2.0 min on 16 vCPUs (AMD EPYC).", "Our DFT code, PBE0 DFPT permittivity and Born charges with their ground state (3 atoms, 450 k-points): 2.2 min on 32 vCPUs (AMD EPYC).", "Our DFT code, r²SCAN DFPT permittivity and Born charges with their ground state, 2 runs (3 atoms): 20 s (144 k-points) and 1.8 min (450 k-points) on 4 vCPUs.", "Our DFT code, r²SCAN DFPT permittivity and Born charges with their ground state (3 atoms, 375 k-points, 2,688-point k-mesh for the field's response in a reduced basis): 2.2 min on 16 vCPUs (AMD EPYC).", "Together these used 3.9 vCPU-hours."]}}